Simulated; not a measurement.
{"formula": "Zr3TaFe4", "space_group": "P4/mmm", "property": "orbital make-up of the electronic states", "method": {"name": "r²SCAN, with Löwdin's projections of the states", "program": "our DFT code", "known_error": "In our tests on 61 crystals, our DFT code and VASP agreed within 0.05 eV on a centre and 1 point on a share nine times in ten, but another choice of orbitals often changes a share by 10 to 60% of itself, and typically moves a centre by 0.1 eV, or by 0.3 for an early metal's d and 0.7 for a metal's p."}, "notes": ["Our DFT code projects the states on free atoms' orbitals, made orthogonal by Löwdin's method, and our own script averages over energy, so counts and shares are approximate.", "A shell's centre is the mean energy of the middle 80% of its filled states, over all its element's atoms, and its marks are the means around their 10% and 90% points. Its count includes its share of the bonds, so a formally empty shell has one too.", "Energies are from the Fermi level, and states are counted down to −12 eV, or −17 for Zr 4d and Ta 5d. A shell may have gaps between its marks, so its centre is a mean and needn't be a level. Weight in a distant band can pull a mark far out, and the centre too.", "Densities of states are of both spins, and are converged to about 5%, except beside narrow peaks and in dips. Those at the Fermi level are averaged over about 0.1 eV, so beside a steep edge they take in its tail.", "The rest of the states lies in shells that aren't named, such as most elements' outer s, or in no orbital, as between the atoms. Most metals' empty p shells aren't projected on, so their neighbours' counts and shares take in part of that weight.", "These states are calculated without spin–orbit coupling, which would split Ta 5d.", "The remaining notes are on the crystal's structure and ground state.", "r²SCAN puts the magnetic metals Cr, Fe and Co too low in energy beside many of their compounds, so one that has been made can seem unstable, most of all where that element is among its competing phases.", "r²SCAN can give a metal moments that are too large, or that the real one lacks, and can choose the wrong order."], "caution": "The crystal's structure or ground state is in some doubt; see the notes after the results.", "structure": {"cell": {"a": 3.132, "c": 12.758}, "sites": [["Zr", "1a", 0, 0, 0], ["Zr", "2g", 0, 0, 0.2521], ["Ta", "1b", 0, 0, 0.5], ["Fe", "2h", 0.5, 0.5, 0.1276], ["Fe", "2h", 0.5, 0.5, 0.386]], "relaxed_in": "r²SCAN", "starting_structure": "a calculated one from the Alexandria database"}, "values": {"filled_shells": {"Zr 4d": {"electrons_per_atom": 3.2, "centre_eV": -2.23, "lower_mark_eV": -3.9, "upper_mark_eV": -0.8}, "Ta 5d": {"electrons_per_atom": 4.0, "centre_eV": -2.69, "lower_mark_eV": -4.4, "upper_mark_eV": -0.9}, "Fe 3d": {"electrons_per_atom": 6.9, "centre_eV": -1.77, "lower_mark_eV": -3.3, "upper_mark_eV": -0.6}}, "states_at_the_fermi_level_per_eV_per_atom": 0.49, "mean_states_per_eV_per_atom_in_ranges_from_the_fermi_level": {"−1.5 to 0 eV": 1.41, "−0.3 to 0 eV": 0.49, "0 to 0.3 eV": 0.57, "0 to 1.5 eV": 0.73}, "shares_at_the_fermi_level_percent": {"Fe 3d": 39, "Zr 4d": 29, "Ta 5d": 14, "the rest": 19}, "states_at_the_fermi_level_per_eV_per_atom_of_its_element": {"Zr 4d": 0.37, "Ta 5d": 0.54, "Fe 3d": 0.38}}, "ground_state": {"method": "r²SCAN", "program": "our DFT code", "energy_above_hull_meV_per_atom": 119, "magnetic_order": "antiferromagnetic"}, "notes_on_the_results": {"notes": ["Within 1.5 eV of the Fermi level the density of states, per eV and atom and averaged over about 0.1 eV, is highest (2.24) at the lower end of that range. Within 1.5 eV of the Fermi level it is lowest (0.48) at −0.10 eV.", "The remaining notes are on the crystal's structure and ground state.", "In its magnetic order, a distortion strains the crystal by up to 1.0%, which is averaged out in the structure that is given."]}, "run_times": {"this_property": ["Our DFT code, r²SCAN single point with density of states (16 atoms, 198 k-points, 1,386-point k-mesh for the density of states, spin-polarised): 85 s on 16 vCPUs (AMD EPYC)."]}}